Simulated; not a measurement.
{"formula": "Bi6MgO8(SO4)2", "space_group": "C2", "property": "spin–orbit splittings at the band edges", "method": {"name": "r²SCAN with spin–orbit coupling", "program": "dft", "known_error": "In our tests on 11 semiconductors with no atom heavier than tellurium, r²SCAN's split-off energies were typically 5% under the measured ones (in Carrier and Wei, arXiv:cond-mat/0403409), while its gaps are usually too narrow, and its spin splittings have had only one test against measurement (Sakano et al., arXiv:1205.3005)."}, "notes": ["The bands, and so the gap, were made self-consistent with spin–orbit coupling, with no atom moved.", "Coordinates of k are in the reciprocal axes of the conventional cell.", "The remaining notes are on the crystal's structure and ground state.", "With spin–orbit coupling a gap in r²SCAN is usually too narrow, so it needn't be nearer the real one than the gap without."], "values": {"r²SCAN_gap_without_the_coupling_eV": 3.56, "r²SCAN_gap_with_the_coupling_eV": 3.24, "valence_top_at": "near k = (1, 0.33, −0.5)", "conduction_bottom_at": "near k = (0.34, 0, −0.14)", "valence_spin_splitting_meV": 2, "conduction_spin_splitting_meV": 88, "conduction_spin_splitting_coefficient_α_eV_Å": 0.34}, "structure": {"cell": {"a": 15.561, "b": 5.543, "c": 11.347, "beta": 131.86}, "sites": [["Bi", "4c", 0.0221, 0, 0.6946], ["Bi", "4c", 0.1535, 0.5054, 0.6458], ["Bi", "4c", 0.1607, 0.5785, 0.9906], ["Mg", "2a", 0, 0.9903, 0], ["S", "4c", 0.142, 0.4675, 0.2733], ["O", "2b", 0, 0.2777, 0.5], ["O", "2b", 0, 0.756, 0.5], ["O", "4c", 0.0695, 0.4964, 0.3143], ["O", "4c", 0.0929, 0.931, 0.9435], ["O", "4c", 0.1062, 0.244, 0.1775], ["O", "4c", 0.1194, 0.6778, 0.1726], ["O", "4c", 0.1621, 0.7285, 0.8111], ["O", "4c", 0.1729, 0.2338, 0.8141], ["O", "4c", 0.2348, 0.9549, 0.5868]], "relaxed_in": "r²SCAN", "starting_structure": "a guess, made by putting other elements into another crystal's structure, and relaxing or resizing it with learned potentials"}, "ground_state": {"method": "r²SCAN", "program": "dft", "energy_above_hull_meV_per_atom": 0, "magnetic_order": "none"}, "notes_on_the_results": {"notes": ["Without the coupling, neither edge is a threefold level that lies clear of the other bands, so no split-off energy is given.", "Spins at the valence edge: the band's two branches lie 2.4 meV apart. The edge is a valley away from the k-points at which time reversal makes them meet, so it has no Rashba coefficient. Of such points the band comes nearest to the edge at Γ, 45 meV lower, near which its branches part by 2αk, with α of 0.07 eV Å roughly along [1 0 2] and next to nothing across it.", "Spins at the conduction edge: the band's two branches lie 88 meV apart. The edge lies 0.141 Å⁻¹ from Γ, where time reversal makes them meet, and 23 meV lower than the band there. Near Γ they part by 2αk, with a linear coefficient α of 0.34 eV Å roughly along [3 0 2] and 0.13 across it. The spins mix Rashba's pattern with a radial one. Their component along any one axis makes up at most 83% of their squared length, with each direction of k weighted by its splitting squared.", "The remaining notes are on the crystal's structure and ground state.", "Without spin–orbit coupling, a wide gap in r²SCAN of an oxide of Bi is typically within about 10% of the measured edge of absorption."]}, "run_times": {"this_property": ["r²SCAN+SOC single point with band energies (25 atoms, 24 k-points, with a search for the band edges): 19 min on 16 vCPUs (Intel Xeon)."]}}